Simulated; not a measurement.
{"formula": "CoRuZnGa", "space_group": "I-4m2", "property": "magnetocrystalline anisotropy and orbital moments", "method": {"name": "r²SCAN with spin–orbit coupling, in the projected form, by second variation, summed by tetrahedra", "program": "dft", "known_error": "On 20 ferromagnetic metals in our tests, given their measured structures and orders, it had the measured easy direction for 16 and the anisotropy constant within a factor of two for 10, but another order can reverse its sign. r²SCAN has no unique form for spins that can tilt. On 60 random magnets with small cells, in the DFT code but with smearing, older PAW data and coarser k-meshes, the spin–orbit part in its multicollinear form, which we trust less, differed from the projected form's by a median of 21%, and had the other sign for 6. In the projected form, second variation came within 10% of self-consistent runs for 56 of the 58 of those that had both."}, "notes": ["The remaining notes are on the crystal's structure and ground state.", "r²SCAN puts the magnetic metals Cr, Fe and Co too low in energy beside many of their compounds, so one that has been made can seem unstable, most of all where that element is among its competing phases.", "r²SCAN can give a metal moments that are too large, or that the real one lacks, and can choose the wrong order."], "structure": {"cell": {"a": 3.979, "c": 6.559}, "sites": [["Co", "2a", 0, 0, 0], ["Ru", "2b", 0, 0, 0.5], ["Zn", "2c", 0, 0.5, 0.25], ["Ga", "2d", 0, 0.5, 0.75]], "relaxed_in": "r²SCAN", "starting_structure": "a calculated one from the Alexandria database"}, "values": {"anisotropy_constant_MJ_per_m3": -0.62, "anisotropy_energy_meV_per_magnetic_atom": -0.2, "easy_plane_at_right_angles_to": "c", "direction_is_clear_of_the_k_point_error": true, "orbital_moments_μB": {"spins along c": {"Co": 0.066, "Ru": -0.001}, "spins along a": {"Co": 0.069, "Ru": -0.01}}}, "ground_state": {"method": "r²SCAN", "program": "dft", "energy_above_hull_meV_per_atom": 111, "magnetic_order": "antiferromagnetic"}, "notes_on_the_results": {"notes": ["In the calculated order, spins are parallel out to 3.98 Å, and opposed in all of the Co–Co pairs at 4.32 Å and in none at 5.63 Å. The real crystal's pattern can be another.", "Spin–orbit coupling is added to the collinear state by second variation. In r²SCAN the spin moments within atomic spheres are Co ±1.68, Ru ±0.08 μB.", "The spins lie in the plane at right angles to c. Along c they cost 0.200 meV per magnetic atom more, so K = −0.62 MJ/m³, to within about 0.05 from the k-points and how they are summed.", "In meV per magnetic atom, the energy along a less that along c is made of −0.196 from spin–orbit coupling in second variation with smearing, +0.008 from removing the smearing and −0.012 from the dipolar fields between the atoms (without a sample's shape). Half the change in each element's spin–orbit energy is Co −0.058, Ru −0.128, Zn +0.002, Ga −0.019. That splits what two elements cause together equally between them, and would add up to the first part if second order were exact.", "Orbital moments are means over a site's atoms, projected on orthogonalised (Löwdin) atomic orbitals, in second variation, and positive where parallel to the atom's spin.", "The dipolar part is summed over the spin density of the run without spin–orbit coupling. It leaves out each atom's field on itself, taking an atom to be all the points that lie nearest to it. With touching spheres as the atoms, it would be −0.013 meV per magnetic atom, in place of −0.012.", "In its projected form, r²SCAN sees the spin density only along the direction that is being tested, so a tilt of the spins away from that direction has no exchange field.", "The finest k-mesh has 3,456 points. The directions' energies are summed on it by tetrahedra, which have no smearing but converge more slowly with the k-mesh. The density, the spin and orbital moments and the elements' shares have a Gaussian smearing of 0.1 eV. The PAW data and the cutoff, of 561 eV, are the defaults of the DFT code.", "The anisotropy is for 0 K, and includes the dipolar energy. We haven't tested the orbital moments against measurements. The anisotropy belongs to the distorted crystal, and can be quite different in space group F-43m, with which the relaxation began.", "The remaining notes are on the crystal's structure and ground state.", "The crystal's relaxation began in space group F-43m with 4 atoms in the primitive cell, and didn't keep that symmetry."]}, "run_times": {"this_property": ["r²SCAN single point (8 atoms, 432 k-points, spin-polarised): 14 s on 4 vCPUs (Intel Xeon).", "NumPy and SciPy, dipolar sum over the spin density: 2 s on 4 vCPUs (Intel Xeon).", "r²SCAN single point with force-theorem magnetic anisotropy, continued from the converged state (8 atoms, 432 k-points, 3,456-point k-mesh for the non-self-consistent bands, spin-polarised): 2.8 min on 4 vCPUs (Intel Xeon).", "Together these used 12 vCPU-minutes."]}}